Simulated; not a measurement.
{"formula": "CsRbK2Sb2O5", "space_group": "Cm", "property": "band gap", "method": {"name": "HSE06, without phonons or spin–orbit coupling, but for the values that name the coupling", "program": "dft", "known_error": "In our tests on 31 oxides and halides of Zn, Cd, Ga, In, Ge, Sn or Sb, HSE06's gap was nearly always narrower than the measured one, by 0.55 eV on average."}, "notes": ["The change that spin–orbit coupling makes to the gap is from HSE06 made self-consistent with it.", "Coordinates of k are in the reciprocal axes of the conventional cell."], "structure": {"cell": {"a": 10.017, "b": 6.67, "c": 7.893, "beta": 98.84}, "sites": [["Cs", "2a", 0, 0, 0], ["Rb", "2a", 0.3378, 0, 0.3504], ["K", "2a", 0.0037, 0, 0.4993], ["K", "2a", 0.6623, 0, 0.6272], ["Sb", "2a", 0.3452, 0, 0.7999], ["Sb", "2a", 0.6401, 0, 0.1711], ["O", "2a", 0.4511, 0, 0.0377], ["O", "4b", 0.1146, 0.2816, 0.3197], ["O", "4b", 0.4254, 0.2197, 0.6966]], "relaxed_in": "r²SCAN", "starting_structure": "a calculated one from the Open Quantum Materials Database"}, "values": {"band_gap_eV": 3.95, "gap_type": "indirect, but nearly direct", "valence_top_at": "zone-boundary point k = (1, 0, 0)", "conduction_bottom_at": "Γ", "least_direct_gap_eV": 3.97, "least_direct_gap_at": "Γ", "band_gap_with_spin_orbit_eV": 3.94, "least_direct_gap_with_spin_orbit_eV": 3.96}, "ground_state": {"method": "r²SCAN", "program": "dft", "energy_above_hull_meV_per_atom": 21, "band_gap_eV": 3.24, "band_gap_with_spin_orbit_eV": 3.23, "magnetic_order": "none"}, "run_times": {"this_property": ["HSE06 single point with band energies, 2 runs (11 atoms, 18 k-points): 10 s (bands at 5 k-points) and 14 s (bands at 1 k-point) on 16 vCPUs (Intel Xeon).", "HSE06+SOC single point with band energies (11 atoms, 18 k-points, bands at 1 k-point): 85 s on 16 vCPUs (Intel Xeon).", "Together these used 29 vCPU-minutes."]}}